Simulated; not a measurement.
{"formula": "Sr2Ca2Sb2O", "space_group": "I4/mmm", "property": "infrared spectrum", "method": {"name": "r²SCAN+rVV10, from the harmonic vibrations at Γ and the Born charges, with the response to a field in r²SCAN", "program": "dft", "known_error": "In our tests of r²SCAN on 200 measured infrared and Raman lines of 41 crystals, half of the frequencies were within 1.6% and nine in ten within 7%, soft ones worst, but no intensity was compared with a measurement."}, "notes": ["By symmetry, the optical modes are 2A1g + 2Eg, seen in Raman spectra alone; 3A2u + 4Eu, seen in infrared spectra alone; and B2u, seen in neither.", "Only a few kinds of bond are examined in naming a mode's motion, so it may also stretch others.", "The lines are at their harmonic, transverse frequencies. Stability away from Γ wasn't calculated. Intensities are areas, averaged over directions and for a mole of the formula as it's written. A relative one has the largest as 100, and is null where symmetry forbids the line. Brackets give the direction of the field that is absorbed. Only the main shares of the kinetic energy are given.", "The values leave out spin–orbit coupling.", "The remaining notes are on the crystal's structure and ground state.", "Without spin–orbit coupling, a narrow gap in r²SCAN+rVV10 of a compound of Sb, Te, Hg or Tl can be too wide as well as too narrow.", "With spin–orbit coupling a gap in r²SCAN+rVV10 is usually too narrow, so it needn't be nearer the real one than the gap without."], "values": {"infrared_active_lines": 7, "strongest_line_cm-1": 300, "its_intensity_km_per_mol": 1643, "total_intensity_km_per_mol": 3338, "highest_polar_longitudinal_frequency_cm-1": 350, "lines": [{"frequency_cm-1": 74, "symmetry": "Eg", "relative_intensity": null, "raman_active": true, "kinetic_energy": "Sb 61%, Sr 39%"}, {"frequency_cm-1": 99, "symmetry": "A2u (∥ c)", "relative_intensity": 23, "raman_active": false, "kinetic_energy": "Sr 61%, Sb 24%"}, {"frequency_cm-1": 116, "symmetry": "Eu (⊥ c)", "relative_intensity": 20, "raman_active": false, "kinetic_energy": "Sr 65%, Sb 27%"}, {"frequency_cm-1": 118, "symmetry": "A1g", "relative_intensity": null, "raman_active": true, "kinetic_energy": "Sr 84%, Sb 16%"}, {"frequency_cm-1": 122, "symmetry": "A1g", "relative_intensity": null, "raman_active": true, "kinetic_energy": "Sb 84%, Sr 16%"}, {"frequency_cm-1": 126, "symmetry": "Eg", "relative_intensity": null, "raman_active": true, "kinetic_energy": "Sr 61%, Sb 39%"}, {"frequency_cm-1": 138, "symmetry": "Eu (⊥ c)", "relative_intensity": 25, "raman_active": false, "kinetic_energy": "Ca 71%, Sb 25%"}, {"frequency_cm-1": 156, "symmetry": "A2u (∥ c)", "relative_intensity": 1, "raman_active": false, "kinetic_energy": "Ca 40%, O 31%, Sb 29%"}, {"frequency_cm-1": 161, "symmetry": "B2u", "relative_intensity": null, "raman_active": false, "kinetic_energy": "Ca 100%"}, {"frequency_cm-1": 238, "symmetry": "Eu (⊥ c)", "relative_intensity": 3, "raman_active": false, "kinetic_energy": "Ca 98%"}, {"frequency_cm-1": 299, "symmetry": "A2u (∥ c)", "relative_intensity": 31, "raman_active": false, "kinetic_energy": "O 52%, Ca 43%"}, {"frequency_cm-1": 300, "symmetry": "Eu (⊥ c)", "relative_intensity": 100, "raman_active": false, "kinetic_energy": "O 92%", "motion": "stretches Ca–O"}]}, "structure": {"cell": {"a": 4.767, "c": 16.871}, "sites": [["Sr", "4e", 0, 0, 0.1654], ["Ca", "4c", 0, 0.5, 0], ["Sb", "4e", 0, 0, 0.3664], ["O", "2a", 0, 0, 0]], "relaxed_in": "r²SCAN+rVV10", "starting_structure": "a calculated one, made by putting other elements into a structure from the Materials Project or the Crystallography Open Database and relaxing it with the learned potential PET-OMat"}, "ground_state": {"method": "r²SCAN+rVV10", "program": "dft", "energy_above_hull_meV_per_atom": 0, "magnetic_order": "none"}, "notes_on_the_results": {"notes": ["The Born charges, as means over directions and each element's atoms, are 2.35 for Sr, 2.24 for Ca, −3.03 for Sb and −3.11 for O."]}, "run_times": {"this_property": ["r²SCAN+rVV10 finite-difference Γ-point phonons with their ground state (7 atoms, 147 k-points): 38 s on 16 vCPUs (AMD EPYC).", "r²SCAN DFPT permittivity and Born charges with their ground state (7 atoms, 147 k-points, 1,176-point k-mesh for the density and further k-points of its own for the field's response): 1.7 min on 16 vCPUs (Intel Xeon).", "Together these used 38 vCPU-minutes."]}}